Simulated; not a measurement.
{"formula": "Rb4FeS4", "space_group": "P4_2/nmc", "property": "band gap", "method": {"name": "HSE06, without phonons or spin–orbit coupling", "program": "dft", "known_error": "In our tests on 44 magnetic insulators of 3d metals, HSE06 missed the measured gap, mostly an edge of absorption, by 0.7 eV on average, and was usually too wide."}, "notes": ["The least direct gap is taken within one spin.", "HSE06's band edges were sought on its k-mesh, at points where the ground state's bands lie at or near their edges, and where its own levels pointed to a narrower gap. So a place that symmetry doesn't fix is usually taken from those bands, and is only rough.", "HSE06 can open a false gap in a magnetic chalcogenide, pnictide or intermetallic compound of V, Cr, Fe, Co or Ni that is really a metal, or make a real gap far too wide: in one of our tests three times the measured one.", "Coordinates of k are in the reciprocal axes of the conventional cell.", "The remaining notes are on the crystal's structure and ground state.", "r²SCAN+rVV10 can choose the wrong magnetic order, or give one to a crystal that really has none."], "caution": "The crystal's structure or ground state is in some doubt; see the notes after the results.", "values": {"band_gap_eV": 0.7, "gap_type": "indirect", "valence_top_at": "Γ", "conduction_bottom_at": "Z", "least_direct_gap_eV": 0.81, "least_direct_gap_at": "near k = (0, 0, 0.33)"}, "structure": {"origin_choice": 2, "cell": {"a": 9.16, "c": 6.708}, "sites": [["Rb", "8g", 0.25, 0.0252, 0.597], ["Fe", "2a", 0.75, 0.25, 0.75], ["S", "8g", 0.25, 0.5411, 0.0871]], "relaxed_in": "r²SCAN+rVV10", "starting_structure": "a calculated one from the Alexandria database"}, "ground_state": {"method": "r²SCAN+rVV10", "program": "dft", "energy_above_hull_meV_per_atom": 69, "band_gap_eV": 0.2, "magnetic_order": "ferromagnetic"}, "notes_on_the_results": {"notes": ["Both edges belong to the majority spin.", "The remaining notes are on the crystal's structure and ground state.", "Calculated moments can open a gap as narrow as this crystal's in one that is really a metal, as r²SCAN's do in TaSe₂, though a real gap may also be wider."]}, "run_times": {"this_property": ["HSE06 single point with band energies, 2 runs (18 atoms, 3×3×3 k-mesh, spin-polarised): 46 s (bands at 6 k-points) and 57 s (bands at 8 k-points) on 16 vCPUs.", "HSE06 single point with band energies (18 atoms, 3×3×3 k-mesh, bands at 6 k-points, spin-polarised): 49 s on 32 vCPUs (Intel Xeon).", "PBEsol+U single point, 3 runs (18 atoms, 8 k-points, spin-polarised): 6 to 23 s each on 4 vCPUs, summing to 48 s.", "PBEsol+U search for the lowest filling of the orbitals (18 atoms, 8 k-points, spin-polarised, light settings): 18 s on 4 vCPUs (Intel Xeon).", "Together these used 58 vCPU-minutes."]}}